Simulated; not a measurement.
{"formula": "NiGe3P4", "space_group": "I-42m", "property": "quasiparticle band gap", "method": {"name": "G₀W₀ from HSE06 with the DFT code's correction for the incomplete basis, without phonons or spin–orbit coupling", "program": "The DFT code, with the basis correction from", "known_error": "In our tests on 5 compounds of Fe, Co or Ni, G₀W₀ from HSE06 with the basis correction and the self-energy's diagonal alone missed 4 measured band gaps by 0.8 eV on average (by 83% in the median) and by 1.8 at worst, and was always too wide. It lay 0.32 eV above one measured optical gap (119%), which an exciton can lower. Spin–orbit coupling was left out of those tests."}, "notes": ["If the gap lies between d levels of Ni, it is among the least sure in GW, and can change by over 0.5 eV with the functional that GW starts from.", "Coordinates of k are in the reciprocal axes of the conventional cell."], "caution": "The crystal's structure or ground state is in some doubt; see the notes after the results.", "structure": {"cell": {"a": 5.316, "c": 10.658}, "sites": [["Ni", "2a", 0, 0, 0], ["Ge", "2b", 0, 0, 0.5], ["Ge", "4d", 0, 0.5, 0.25], ["P", "8i", 0.2336, 0.2336, 0.1154]], "relaxed_in": "r²SCAN", "starting_structure": "a calculated one from the Alexandria database"}, "values": {"band_gap_eV": 0.39, "gap_type": "indirect", "valence_top_at": "Γ", "conduction_bottom_at": "zone-boundary point k = (0.5, 0.5, 0)", "least_direct_gap_eV": 0.5, "least_direct_gap_at": "Γ", "numerical_error_eV": 0.25, "quasiparticle_weight_at_valence_top": 0.74, "quasiparticle_weight_at_conduction_bottom": 0.74, "gap_between_the_same_states_in_HSE06_eV": 0.35, "gap_between_the_same_states_with_bare_exchange_eV": null}, "ground_state": {"method": "r²SCAN", "program": "dft", "energy_above_hull_meV_per_atom": 7, "band_gap_eV": 0.0, "magnetic_order": "none"}, "notes_on_the_results": {"notes": ["On 75 k-points, with the screening and the empty bands cut off at 100 eV, G₀W₀'s gap is an unconverged 0.26 eV between the final edge states. Extrapolating the mesh, from 32 and 75 points, changes that by +0.03 eV. The DFT code's own correction for the incomplete basis, taken from two further runs on that finer mesh, one without it and one with it and with the program's own choice of bands and screening cutoff, changes it by +0.10 eV. An edge lies between the mesh's points, where the correction is interpolated. The numerical error is about ±0.25 eV, mostly from the basis. The basis's share of that error isn't measured for this crystal, but is taken as 40% of the correction, and at least 0.25 eV.", "An edge lies at a k-point that only the coarser mesh has, so the gap with bare exchange isn't given.", "The compact d levels of Ni converge very slowly with the basis in GW, so where they form a band edge, the gap rests on the DFT code's correction for that basis, and may be off by a few tenths of an eV.", "As is usual, this G₀W₀ takes only the self-energy's diagonal, and linearises the quasiparticle equation. The weights Z are from the runs without the basis correction.", "The DFT code gives the quasiparticle levels and their correction for the basis, and our own scripts extrapolate them in k-points and interpolate them onto a denser mesh of k-points.", "The remaining notes are on the crystal's structure and ground state.", "The ground state's bands, in r²SCAN, touch or overlap only slightly, and that functional can close a real gap."]}, "run_times": {"this_property": ["G₀W₀@HSE06 quasiparticle energies with their ground state (8 atoms, 32 k-points, 382 bands, 100 eV screening cutoff): 2.0 min on 4 vCPUs (Intel Xeon).", "G₀W₀@HSE06 quasiparticle energies with their ground state (8 atoms, 75 k-points, 382 bands, 100 eV screening cutoff): 75 s on 16 vCPUs (Intel Xeon).", "r²SCAN single point with band energies (8 atoms, 288 k-points, bands at 15 k-points): 14 s on 4 vCPUs (Intel Xeon).", "G₀W₀@HSE06 quasiparticle energies without the basis correction, with their ground state (8 atoms, 75 k-points, 382 bands, 100 eV screening cutoff): 89 s on 4 vCPUs (Intel Xeon).", "G₀W₀@HSE06 quasiparticle energies with the basis correction, with their ground state (8 atoms, 75 k-points, 247 bands, 100 eV screening cutoff): 85 s on 4 vCPUs (Intel Xeon).", "Together these used 40 vCPU-minutes."]}}